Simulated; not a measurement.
{"formula": "NaLaP2O7", "space_group": "Pnma", "property": "electric field gradients and quadrupole couplings", "method": {"name": "r²SCAN", "program": "dft", "known_error": "In our tests on 74 crystals, 83 quadrupole couplings of various elements lay typically 10% from the measured ones, and within 25% four times in five, though small ones can be far off."}, "notes": ["The gradients are for atoms at rest. Vzz is the tensor's principal value of largest size. A coupling is the size of eQVzz/h, for the isotope's tabulated quadrupole moment Q (Stone, IAEA, INDC(NDS)-0833, 2021). A site's number counts its element's sites in the structure's order.", "The remaining notes are on the crystal's structure and ground state.", "The gap in r²SCAN is typically 20 to 30% too narrow, by our tests."], "values": {"sites": {"Na": {"Vzz_1e21_V_per_m2": -0.72, "asymmetry": 0.23, "Vzz_axis": "at 21° to its shortest bond (to O)", "isotope": "23Na", "quadrupole_coupling_size_MHz": 1.8, "highest_NQR_line_MHz": 0.91}, "La": {"Vzz_1e21_V_per_m2": -9.68, "asymmetry": 0.01, "isotope": "139La", "quadrupole_coupling_size_MHz": 48.2, "highest_NQR_line_MHz": 10.3}, "P1": {"Vzz_1e21_V_per_m2": 4.83, "asymmetry": 0.26}, "P2": {"Vzz_1e21_V_per_m2": 5.64, "asymmetry": 0.14}, "O1": {"Vzz_1e21_V_per_m2": 12.4, "asymmetry": 0.61, "isotope": "17O", "quadrupole_coupling_size_MHz": 7.69, "highest_NQR_line_MHz": 2.17}, "O2": {"Vzz_1e21_V_per_m2": 8.39, "asymmetry": 0.14, "isotope": "17O", "quadrupole_coupling_size_MHz": 5.19, "highest_NQR_line_MHz": 1.55}, "O3": {"Vzz_1e21_V_per_m2": 6.9, "asymmetry": 0.09, "isotope": "17O", "quadrupole_coupling_size_MHz": 4.27, "highest_NQR_line_MHz": 1.28}, "O4": {"Vzz_1e21_V_per_m2": 7.8, "asymmetry": 0.13, "isotope": "17O", "quadrupole_coupling_size_MHz": 4.83, "highest_NQR_line_MHz": 1.44}, "O5": {"Vzz_1e21_V_per_m2": 8.01, "asymmetry": 0.26, "isotope": "17O", "quadrupole_coupling_size_MHz": 4.96, "highest_NQR_line_MHz": 1.47}}}, "structure": {"cell": {"a": 8.654, "b": 5.324, "c": 12.733}, "sites": [["Na", "4c", 0.1203, 0.25, 0.0792], ["La", "4c", 0.1803, 0.25, 0.764], ["P", "4c", 0.0176, 0.25, 0.3194], ["P", "4c", 0.2681, 0.25, 0.4673], ["O", "4c", 0.0866, 0.25, 0.4362], ["O", "4c", 0.2697, 0.25, 0.5856], ["O", "4c", 0.3439, 0.25, 0.1746], ["O", "8d", 0.0735, 0.0094, 0.2659], ["O", "8d", 0.1583, 0.5148, 0.9216]], "relaxed_in": "r²SCAN", "starting_structure": "a calculated one from the Materials Project"}, "ground_state": {"method": "r²SCAN", "program": "dft", "energy_above_hull_meV_per_atom": 0, "magnetic_order": "none"}, "run_times": {"this_property": ["r²SCAN single point with electric field gradients (44 atoms, 60 k-points): 17 s on 16 vCPUs (AMD EPYC)."]}}